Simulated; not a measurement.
{"formula": "C22H18Cl2N2Pd", "space_group": "P-1", "property": "Bader charges", "method": {"name": "r²SCAN+rVV10, with Bader's analysis of the density", "program": "our DFT code", "known_error": "In our tests on over 100 crystals, our DFT code's and VASP's mean charges of an element differed by 0.01 e in the median, and by about 0.3 e at most, in perchlorates, where our DFT code's match a calculation with all the electrons."}, "notes": ["Sites are numbered by element in the order of the structure's list, and are given only where an element's atoms differ by 0.05 e or more.", "A Bader charge is not an oxidation state: in a salt it's usually smaller, and in an alloy it also counts how the atoms share the space.", "Our own script averages the atoms' charges, and gives any maximum of the density on a bond between two like atoms of a non-metal or metalloid to those atoms.", "The remaining notes are on the crystal's structure and ground state.", "In a crystal of molecules, the gap in r²SCAN+rVV10 was typically 35 to 45% narrower than by G₀W₀ in our tests."], "structure": {"cell": {"a": 6.888, "b": 7.898, "c": 9.614, "alpha": 77.65, "beta": 88.48, "gamma": 68.79}, "sites": [["N", "2i", 0.1531, 0.7226, 0.0226], ["H", "2i", 0.0651, 0.7571, 0.8127], ["H", "2i", 0.1699, 0.4808, 0.4147], ["H", "2i", 0.1706, 0.6167, 0.6218], ["H", "2i", 0.2145, 0.4136, 0.8169], ["H", "2i", 0.2608, 0.8989, 0.5972], ["H", "2i", 0.3671, 0.8974, 0.1557], ["H", "2i", 0.3714, 0.0314, 0.3644], ["H", "2i", 0.3959, 0.196, 0.0411], ["H", "2i", 0.4215, 0.3249, 0.2518], ["Pd", "1a", 0, 0, 0], ["C", "2i", 0.144, 0.6543, 0.9074], ["C", "2i", 0.2136, 0.6018, 0.4034], ["C", "2i", 0.2134, 0.6792, 0.52], ["C", "2i", 0.2273, 0.4663, 0.91], ["C", "2i", 0.2497, 0.6064, 0.1458], ["C", "2i", 0.2618, 0.6837, 0.2701], ["C", "2i", 0.2658, 0.8361, 0.5065], ["C", "2i", 0.3262, 0.3442, 0.0358], ["C", "2i", 0.32, 0.8383, 0.2573], ["C", "2i", 0.3233, 0.9129, 0.3752], ["C", "2i", 0.3382, 0.4151, 0.1536], ["Cl", "2i", 0.2343, 0.0513, 0.8333]], "relaxed_in": "r²SCAN+rVV10", "starting_structure": "a measured one from the Crystallography Open Database"}, "values": {"mean_charges_e": {"N": -1.26, "H": 0.07, "Pd": 0.75, "C": 0.07, "Cl": -0.57}, "charges_of_unlike_sites_e": {"H1": 0.09, "H2": 0.05, "H3": 0.03, "H4": 0.09, "H5": 0.08, "H6": 0.07, "H7": 0.04, "H8": 0.11, "H9": 0.08, "C1": 0.5, "C2": -0.02, "C3": -0.03, "C4": -0.01, "C5": 0.51, "C6": 0.0, "C7": -0.04, "C8": -0.02, "C9": -0.04, "C10": -0.03, "C11": -0.02}, "mean_basin_volumes_Å3": {"N": 11.2, "H": 6.6, "Pd": 17.0, "C": 10.9, "Cl": 30.6}}, "ground_state": {"method": "r²SCAN+rVV10", "program": "our DFT code", "energy_above_hull_meV_per_atom": 206, "magnetic_order": "none"}, "notes_on_the_results": {"notes": ["The basins leave out 3% of the cell, where the density is under 0.001 electrons per bohr³."]}, "run_times": {"this_property": ["Our DFT code, r²SCAN+rVV10 single point with Bader charges (45 atoms, 96 k-points): 37 s on 16 vCPUs (AMD EPYC)."]}}